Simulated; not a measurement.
{"property": "core-level binding energies and their shifts (XPS)", "surface": "bare Ta(110)", "species": "What this step leaves on the surface.", "step": "Dissociative adsorption, on bare Ta(110): Ti(NMe₂)₄ dissociates at its bond to NMe₂", "equation": "Ti(NMe₂)₄ → Ti(NMe₂)₃* + NMe₂*", "notation": "A star marks what is bound to the surface. NMe₂ is dimethylamido.", "molecules": ["Ti(NMe₂)₄, tetrakis(dimethylamido)titanium (TDMAT)"], "structure_from": "r²SCAN+rVV10 in our DFT code relaxed it, after a search with a learned potential. In that functional the step's energy is -3.87 eV, where a negative one is downhill. That doesn't show that the step occurs, and the product may have lower forms.", "series": ["Core levels after a step on several surfaces: Ti(NMe₂)₄ dissociates at its bond to NMe₂, changing the surface", "Core levels after a step on bare Ta(110): M(NMe₂)₄ dissociates at its bond to NMe₂, changing the central atom M", "Core levels after a step on bare Ta(110): TiL₄ dissociates at its bond to L, changing the ligand L", "Core levels after a step on bare Ta(110): Ti(NMe₂)₄ loses one NMe₂ after another, the first as it arrives from the gas, changing the number of ligands already lost"], "slab": "The slab was cut from the bulk crystal, with 4 atomic layers. The lowest 2 are held at the bulk's places. Here its cell has 64 Ta, Ti, 8 C, 4 N and 24 H in all, on 1.23 nm², which makes 0.81 of the added species per nm².", "definition": "A binding energy is the energy that takes one electron out of that atom's core shell, with the other electrons relaxed and the nuclei held, as in the main line of an X-ray photoelectron spectrum (XPS). It counts from the Fermi level. For a shift from a gas, the clean face's work function is added. A shift is this line less the other, so that a positive one is a higher binding energy. Its initial-state part is the change in the depth of the shell's Kohn–Sham level without a hole, and its final-state part is the rest, which is negative where the hole is better screened. Satellites, multiplets and vibrations are left out.", "method": "Plane-wave PAW DFT in VASP 6.6.1, in r²SCAN, RPBE and PBEsol, all on that one structure, with a cutoff of 450 eV, real-space projectors, Gaussian smearing of 0.15 eV, a shifted 3×3 mesh, and the Coulomb kernel cut off across the vacuum. The PAW files are Ta_pv, Ti_sv, C, N_GW and H. Each energy is the difference of two self-consistent total energies, with and without the hole (ΔSCF). The hole is spherical and has no spin, and the rest of the core is frozen. The runs have no spin. The electron goes to the Fermi level. Our own classical correction, for a charge and its mirror image with the calculated dipole, takes out the repulsion of the hole's periodic images. Charges are Bader's, from critic2, and count the hole's own. They're only a rough guide to a shift, since a hole makes its atom's basin swell, and the border between two atoms of one element moves easily. So a species' gain of Bader electrons overstates what the hole draws from the slab, most of all where its atom is bonded to the surface. A bond here is a distance within about 0.4 Å of the sum of two covalent radii.", "scale": "The calculation gives only differences, so each functional is made to match one measured line of each element, which no shift depends on: Ti 2p3/2 at 453.8 eV from the Fermi level in titanium (as given by the X-Ray Data Booklet); N 1s at 405.52 eV in NH3 gas (as given by Jana and Herbert, 2023); C 1s at 290.84 eV in CH4 gas (as given by Wang and Chong, 2025); Ta 4f7/2 at 21.6 eV from the Fermi level in tantalum (as given by the X-Ray Data Booklet).", "known_errors": "Our lab check was on faces of metals, clean and with atoms or small molecules. r²SCAN missed 19 measured shifts of the substrate's own top atoms by 0.07 eV on average, or 20% of their mean size (RPBE by 0.06 eV and PBEsol by 0.06 eV), and by 0.1 at most, and had the right sign in 15 of the 15 of 0.2 eV or more. It missed 34 binding energies by 0.20 eV on average, or 0.05% (RPBE by 0.26 eV and PBEsol by 0.27 eV), and by 0.7 at most. In a change of those from one species or surface to another it missed by 0.29 eV, or 23% of the changes' mean size. That met our own marks. It had no case like this one, with such a species on this sort of substrate, so these values' errors may be larger. A transition metal's own line in a compound is less sure: r²SCAN missed 6 measured shifts of Ti, Cr, Fe and Co between gases by 0.45 eV on average, or 18% (HSE06 by 0.30 eV). The scale of Ti is set in a metallic crystal, and carries over to other materials less well. On such scales r²SCAN's binding energies of gases were off from measurements by -0.1 to +0.1 eV for Sn, -1.2 to -0.3 eV for Ti, -1.1 to -0.3 eV for Cr, +0.3 to +0.4 eV for Fe and +0.2 to +0.9 eV for Co (at most 0.3%), and no other element was tested. A distance between such a line and another element's has that error too, and shifts between like compounds should be surer. On the molecules by which we chose the PAW files, r²SCAN's shifts differed on average from those of all-electron PySCF, whose whole core relaxes, by 0.09 eV for Ti (3%; 3 molecules; 0.10 eV in the final-state part alone), 0.04 eV for N (1%; 8 molecules; 0.02 eV in the final-state part alone), 0.05 eV for C (1%; 10 molecules; 0.03 eV in the final-state part alone) and 0.19 eV for Ta (6%; 3 molecules; 0.07 eV in the final-state part alone). In tests on Al, Cu or Ru, a line moved by 0.02 eV on average and 0.07 at most with the holes twice as far apart, at the same coverage (6 holes, in PBEsol); by 0.01 eV on average and 0.02 at most with a finer k-mesh (6 holes, in PBEsol); by 0.04 eV on average and 0.14 at most with a cutoff of 600 eV and exact projectors (6 holes, in r²SCAN). At the top of a tall species the holes' distance moved one by 0.11 eV. No thicker slab of a metal was tested. No shift of a surface species from a free molecule was checked against measurements, and such a one also has the error of the face's vacuum level. The lines are for this coverage, and include the field of the species in the other cells. In three PBEsol tests outside metals, a quarter of the coverage moved a line by 0.14 to 0.37 eV, or 14 to 27% of the species' change to the vacuum level. A line also depends on its structure: bonds 0.02 Å shorter moved one molecule's Hf 4f by 0.22 eV.", "substrate": {"about": "Its own lines are of a hole in a supercell of 64 atoms of the bulk crystal, at the slab's calculated lattice. The scales' crystals have lattices of their own, so even a pure metal's line can differ a little from the one that sets its scale.", "binding_energy_eV": {"Ta 4f7/2": {"r²SCAN": 21.57, "RPBE": 21.57, "PBEsol": 21.57}}, "clean_face's_work_function_eV": {"r²SCAN": 4.89, "RPBE": 4.66, "PBEsol": 4.88}, "work_function_with_the_species_in_r²SCAN_eV": 3.09}, "lines": [{"line": "Ti 2p3/2", "atom": "Ti1", "which_is": "Ti in C6H18N3Ti, bonded to 3 N, and to Ta of the surface", "atoms_like_it_with_itself": 1, "bond_lengths_ang": {"N": [1.9, 2.06, 2.07], "surface Ta": [2.75]}, "height_over_the_clean_face's_outermost_heavy_atom_ang": 2.5, "doubt": "So cases with and without spin compare poorly.", "binding_energy_eV": {"RPBE": 454.36, "PBEsol": 454.32}, "shifts": [{"from": "free Ti(NMe2)4's Ti bonded to 4 N", "eV": {"RPBE": -1.38, "PBEsol": -1.1}, "initial-state_part_in_r²SCAN_eV": 1.71, "final-state_part_in_r²SCAN_eV": -2.99}], "in_r²SCAN": {"bader_charge_without_and_with_the_hole_e": [1.55, 1.12], "species'_gain_of_bader_electrons_with_the_hole": 1.24, "correction_for_the_hole's_images_already_included_eV": 0.0}}, {"line": "N 1s", "atom": "N2", "which_is": "N in C2H6N, bonded to 2 C, and to 2 Ta of the surface", "atoms_like_it_with_itself": 1, "bond_lengths_ang": {"C": [1.47, 1.48], "surface Ta": [2.24, 2.25]}, "height_over_the_clean_face's_outermost_heavy_atom_ang": 1.9, "binding_energy_eV": {"r²SCAN": 398.58, "RPBE": 398.59, "PBEsol": 398.74}, "shifts": [{"from": "free Ti(NMe2)4's N bonded to 2 C and Ti", "eV": {"r²SCAN": 0.63, "RPBE": 0.49, "PBEsol": 0.62}, "initial-state_part_in_r²SCAN_eV": 2.65, "final-state_part_in_r²SCAN_eV": -2.02}], "in_r²SCAN": {"bader_charge_without_and_with_the_hole_e": [-1.3, -1.23], "species'_gain_of_bader_electrons_with_the_hole": 0.55, "correction_for_the_hole's_images_already_included_eV": -0.01}}, {"line": "C 1s", "atom": "C3", "which_is": "C in C2H6N, bonded to 3 H and N", "atoms_like_it_with_itself": 2, "bond_lengths_ang": {"H": [1.1, 1.1, 1.1], "N": [1.48]}, "height_over_the_clean_face's_outermost_heavy_atom_ang": 2.8, "binding_energy_eV": {"r²SCAN": 285.48, "RPBE": 285.43, "PBEsol": 285.39}, "shifts": [{"from": "free Ti(NMe2)4's C bonded to 3 H and N (the mean of 8 such atoms, at 290.83 eV in r²SCAN, which lie from 290.77 to 290.88)", "eV": {"r²SCAN": -0.45, "RPBE": -0.66, "PBEsol": -0.53}, "initial-state_part_in_r²SCAN_eV": 1.98, "final-state_part_in_r²SCAN_eV": -2.43}], "in_r²SCAN": {"bader_charge_without_and_with_the_hole_e": [0.38, -0.78], "species'_gain_of_bader_electrons_with_the_hole": 0.57, "range_of_the_like_atoms'_initial-state_shifts_from_this_one_eV": [0.0, 0.12], "correction_for_the_hole's_images_already_included_eV": -0.01}}, {"line": "N 1s", "atom": "N4", "which_is": "N in C6H18N3Ti, bonded to 2 C and Ti, and to Ta of the surface", "atoms_like_it_with_itself": 2, "bond_lengths_ang": {"C": [1.47, 1.48], "Ti": [2.07], "surface Ta": [2.24]}, "height_over_the_clean_face's_outermost_heavy_atom_ang": 2.5, "binding_energy_eV": {"r²SCAN": 398.58, "RPBE": 398.6, "PBEsol": 398.73}, "shifts": [{"from": "free Ti(NMe2)4's N bonded to 2 C and Ti", "eV": {"r²SCAN": 0.64, "RPBE": 0.49, "PBEsol": 0.62}, "initial-state_part_in_r²SCAN_eV": 2.61, "final-state_part_in_r²SCAN_eV": -1.97}], "in_r²SCAN": {"bader_charge_without_and_with_the_hole_e": [-1.3, -1.23], "species'_gain_of_bader_electrons_with_the_hole": 0.66, "correction_for_the_hole's_images_already_included_eV": -0.01}}, {"line": "N 1s", "atom": "N5", "which_is": "N in C6H18N3Ti, bonded to 2 C and Ti", "atoms_like_it_with_itself": 1, "bond_lengths_ang": {"C": [1.44, 1.45], "Ti": [1.9]}, "height_over_the_clean_face's_outermost_heavy_atom_ang": 3.8, "binding_energy_eV": {"r²SCAN": 398.04, "RPBE": 398.02, "PBEsol": 398.17}, "shifts": [{"from": "free Ti(NMe2)4's N bonded to 2 C and Ti", "eV": {"r²SCAN": 0.1, "RPBE": -0.08, "PBEsol": 0.06}, "initial-state_part_in_r²SCAN_eV": 1.93, "final-state_part_in_r²SCAN_eV": -1.83}], "in_r²SCAN": {"bader_charge_without_and_with_the_hole_e": [-1.25, -1.19], "species'_gain_of_bader_electrons_with_the_hole": 0.78, "correction_for_the_hole's_images_already_included_eV": -0.05}}, {"line": "C 1s", "atom": "C6", "which_is": "C in C6H18N3Ti, bonded to 3 H and N", "atoms_like_it_with_itself": 1, "bond_lengths_ang": {"H": [1.09, 1.1, 1.1], "N": [1.44]}, "height_over_the_clean_face's_outermost_heavy_atom_ang": 4.0, "doubt": "With a hole in every cell the work function is under 2 eV, so the species probably draws too many electrons. In one such test, putting the holes twice as far apart cut those by 30%, and the line by 0.11 eV.", "binding_energy_eV": {"r²SCAN": 285.63, "RPBE": 285.61, "PBEsol": 285.57}, "shifts": [{"from": "free Ti(NMe2)4's C bonded to 3 H and N (the mean of 8 such atoms, at 290.83 eV in r²SCAN, which lie from 290.77 to 290.88)", "eV": {"r²SCAN": -0.31, "RPBE": -0.48, "PBEsol": -0.34}, "initial-state_part_in_r²SCAN_eV": 1.5, "final-state_part_in_r²SCAN_eV": -1.81}], "in_r²SCAN": {"bader_charge_without_and_with_the_hole_e": [0.32, -0.75], "species'_gain_of_bader_electrons_with_the_hole": 0.67, "correction_for_the_hole's_images_already_included_eV": -0.06}}, {"line": "C 1s", "atom": "C7", "which_is": "C in C6H18N3Ti, bonded to 3 H and N", "atoms_like_it_with_itself": 5, "bond_lengths_ang": {"H": [1.09, 1.1, 1.1], "N": [1.47]}, "height_over_the_clean_face's_outermost_heavy_atom_ang": 3.2, "binding_energy_eV": {"r²SCAN": 285.64, "RPBE": 285.58, "PBEsol": 285.54}, "shifts": [{"from": "free Ti(NMe2)4's C bonded to 3 H and N (the mean of 8 such atoms, at 290.83 eV in r²SCAN, which lie from 290.77 to 290.88)", "eV": {"r²SCAN": -0.29, "RPBE": -0.51, "PBEsol": -0.38}, "initial-state_part_in_r²SCAN_eV": 1.94, "final-state_part_in_r²SCAN_eV": -2.23}], "in_r²SCAN": {"bader_charge_without_and_with_the_hole_e": [0.28, -0.81], "species'_gain_of_bader_electrons_with_the_hole": 0.61, "range_of_the_like_atoms'_initial-state_shifts_from_this_one_eV": [-0.06, 0.33], "correction_for_the_hole's_images_already_included_eV": -0.01}}, {"line": "Ta 4f7/2", "atom": "Ta8", "which_is": "surface Ta bonded to 10 Ta, and to N of the species", "atoms_like_it_with_itself": 4, "bond_lengths_ang": {"Ta": "2.81 to 3.46", "species N": [2.24]}, "height_over_the_clean_face's_outermost_heavy_atom_ang": 0.3, "binding_energy_eV": {"r²SCAN": 22.16, "RPBE": 22.12, "PBEsol": 22.12}, "shifts": [{"from": "the substrate's own line", "eV": {"r²SCAN": 0.59, "RPBE": 0.55, "PBEsol": 0.55}, "initial-state_part_in_r²SCAN_eV": 0.64, "final-state_part_in_r²SCAN_eV": -0.05}], "in_r²SCAN": {"bader_charge_without_and_with_the_hole_e": [0.29, -0.45], "range_of_the_like_atoms'_initial-state_shifts_from_this_one_eV": [-0.02, 0.17], "correction_for_the_hole's_images_already_included_eV": 0.0}}, {"line": "Ta 4f7/2", "atom": "Ta9", "which_is": "surface Ta bonded to 10 Ta, and to Ti of the species", "atoms_like_it_with_itself": 1, "bond_lengths_ang": {"Ta": "2.74 to 3.38", "species Ti": [2.75]}, "height_over_the_clean_face's_outermost_heavy_atom_ang": 0.0, "binding_energy_eV": {"r²SCAN": 21.76, "RPBE": 21.74, "PBEsol": 21.75}, "shifts": [{"from": "the substrate's own line", "eV": {"r²SCAN": 0.19, "RPBE": 0.18, "PBEsol": 0.18}, "initial-state_part_in_r²SCAN_eV": 0.22, "final-state_part_in_r²SCAN_eV": -0.03}], "in_r²SCAN": {"bader_charge_without_and_with_the_hole_e": [-0.3, -1.06], "correction_for_the_hole's_images_already_included_eV": 0.0}}], "agreement_of_the_functionals": {"shifts_whose_sign_they_agree_on": 8, "shifts_whose_sign_they_disagree_on": 0, "other_shifts_within_0.1_eV_of_zero_in_one_or_more": 1, "their_mean_span": "0.16 eV, or 31% of the shifts' mean size"}, "clean_face's_top_atoms'_binding_energies_in_r²SCAN_eV": ["Ta bonded to 10 Ta, 0.0 Å deep: 21.91", "Ta bonded to 14 Ta, 2.2 Å deep: 21.58"], "structure": {"about": "In Å, with z along the outward normal. The atoms with lines are numbered, and the rest of the species and the slab's nearest atoms follow.", "cell_ang": [[11.41, 0.0, 0.0], [-3.803, 10.757, 0.0], [0.0, 0.0, 23.0]], "atoms": ["Ti1 0.00 0.00 0.00", "N2 -4.33 -2.07 -0.64", "C3 -4.51 -0.94 0.30", "N4 1.80 1.01 0.00", "N5 -1.14 0.79 1.30", "C6 -2.22 1.73 1.49", "C7 1.20 -2.69 0.72", "Ta8 1.89 0.72 -2.23", "Ta9 -0.91 0.59 -2.53", "C -1.16 -2.57 0.72", "N 0.05 -2.06 0.05", "H -1.26 -3.65 0.55", "H -1.12 -2.39 1.80", "H -2.05 -2.08 0.32", "H 1.22 -2.43 1.79", "H 2.14 -2.39 0.26", "H 1.14 -3.78 0.64", "C -4.43 -3.28 0.20", "H -5.48 -0.99 0.80", "H -3.72 -0.94 1.07", "H -4.46 0.03 -0.21", "H -4.13 -4.19 -0.35", "H -5.44 -3.41 0.59", "H -3.73 -3.23 1.05", "C -0.56 0.35 2.56", "H -2.65 2.00 0.52", "H -1.87 2.65 1.98", "H -3.02 1.31 2.12", "H 0.30 -0.32 2.39", "H -0.19 1.20 3.16", "H -1.28 -0.21 3.18", "C 1.61 2.37 0.53", "C 2.91 0.41 0.77", "H 0.76 2.87 0.05", "H 1.40 2.35 1.61", "H 2.52 2.98 0.37", "H 3.14 -0.59 0.42", "H 3.82 1.02 0.65", "H 2.66 0.38 1.84", "Ta -2.84 -1.95 -2.31", "Ta 0.03 -2.05 -2.20", "Ta -5.72 -2.04 -2.41", "Ta -4.74 -4.77 -2.52", "Ta -3.81 0.79 -2.53", "Ta 0.96 3.41 -2.52", "Ta -1.89 -0.68 -4.75", "Ta 0.03 2.03 -4.75", "Ta 4.75 0.69 -2.55", "Ta 2.85 -1.99 -2.55", "Ta -1.92 3.34 -2.50", "Ta 0.97 -0.66 -4.70", "Ta 2.86 2.02 -4.73", "Ta 3.82 3.38 -2.55", "Ta -5.64 6.11 -2.57", "Ta -2.83 2.03 -4.76", "Ta -2.79 6.00 -2.52", "Ta 3.81 -0.65 -4.75"]}, "run_times": ["the ground state of a slab in VASP, in PBEsol and then RPBE and then r²SCAN (101 atoms): 1,521 s on 16 vCPUs (AMD EPYC).", "a core hole of a slab in VASP, in PBEsol and then RPBE and then r²SCAN, 9 runs (101 atoms): 2,429 to 4,635 s each on 16 vCPUs (AMD EPYC, Intel Xeon)."]}